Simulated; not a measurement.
{"formula": "Zr5Pb3S", "space_group": "P6_3/mcm", "property": "plasma frequency and Fermi velocity", "method": {"name": "r²SCAN", "program": "The DFT code and BoltzTraP2 26.3.1", "known_error": "In our tests on 28 metals, its plasma frequencies missed the measured ones by 13% in the median and were mostly too high, most of all in the magnets Fe and FeSn, at 1.7 and 2.6 times the measured."}, "notes": ["BoltzTraP2 interpolated the bands from 324 irreducible k-points. The sums over the Fermi surface are at 300 K, without spin–orbit coupling. The plasma frequency is Drude's, unscreened. All electrons are taken to have one mean free path λ, which isn't calculated. Correlations that make electrons heavier are left out."], "values": {"plasma_frequency_eV": 2.5, "rms_fermi_velocity_1e5_m_per_s": 3.54, "resistivity_times_mean_free_path_1e-16_ohm_m2": 30.1, "lowest_plasma_frequency_eV": 2.02, "highest_plasma_frequency_eV": 3.26, "resistivity_times_mean_free_path_along_best_axis_1e-16_ohm_m2": 18.9, "resistivity_times_mean_free_path_along_worst_axis_1e-16_ohm_m2": 42.9}, "structure": {"cell": {"a": 8.649, "c": 6.06}, "sites": [["Zr", "4d", "1/3", "2/3", 0], ["Zr", "6g", 0.2492, 0, 0.25], ["Pb", "6g", 0.6011, 0, 0.25], ["S", "2b", 0, 0, 0]], "relaxed_in": "r²SCAN", "starting_structure": "a calculated one from the Open Quantum Materials Database"}, "ground_state": {"method": "r²SCAN", "program": "dft", "energy_above_hull_meV_per_atom": 0, "magnetic_order": "none"}, "notes_on_the_results": {"notes": ["The plasma frequency is 2.02 eV in the ab plane and 3.26 along c, with a root mean square of 2.50. On their own k-mesh, these sums have 0.42 states per eV and atom at the Fermi level.", "The resistivity times λ is 42.9 × 10⁻¹⁶ Ω m² in the ab plane and 18.9 along c, with a harmonic mean of 30.1."]}, "run_times": {"this_property": ["r²SCAN single point with band energies, 7 runs (18 atoms, 175 k-points): from 9 s (bands at 35 k-points) to 42 s (bands at 320 k-points) on 16 vCPUs, summing to 3.4 min.", "BoltzTraP2, band interpolation and Boltzmann transport, 4 runs (18 atoms): from 2 s (9 bands, 60 irreducible k-points) to 4 s (11 bands, 324 irreducible k-points) on 4 vCPUs (Intel Xeon), summing to 14 s.", "Together these used 55 vCPU-minutes."]}}